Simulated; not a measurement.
{"reaction": "GeCp2 + H2O → GeCp(OH) + CpH", "what": "Exchange of Cp in bis(cyclopentadienyl)germanium with H2O, in the gas", "ligands": {"Cp": "cyclopentadienyl", "OH": "hydroxo"}, "about": "Each species is calculated as one uncharged molecule in vacuum, in its lowest form found, whatever its form in a real solid, liquid or vapour. Molecules are chosen to fill series, and some have never been made.", "series": ["Exchange of Cp in MCp2 with H2O, in the gas", "Exchange of X in GeX2 with H2O, in the gas"], "method": {"program": "The DFT code, in Gaussian basis sets, with all electrons and scalar relativity (X2C).", "structures": "Shapes, conformers and spins were searched with the learned potential OrbMol-v2. The lowest few of each spin were then relaxed in PBE0-D3(BJ), which also gave the harmonic vibrations. That used x2c-TZVPPall on C and H, and the energies' basis on other atoms.", "energies": "Single points on those structures, each with a search for lower electronic states, in x2c-TZVPPall (quadruple zeta from K on) with added diffuse functions, and with no counterpoise correction. Open shells are unrestricted, and so is a singlet where that lowers it. Each species has the spin that is lowest in ωB97M-V, which is the main method. ωB97M(2) is a double hybrid.", "CCSD(T)": "On restricted Hartree–Fock orbitals, in x2c-TZVPPall, plus MP2's change on going to x2c-QZVPPall with added diffuse functions. Hf to Hg instead have cc-pwCVTZ-PP and cc-pwCVQZ-PP, with core potentials. The valence is correlated, with any shells just under it, and the rest is frozen. It isn't extrapolated to a complete basis.", "thermal_terms": "An ideal gas at 1 bar, of rigid rotors with PBE0-D3(BJ)'s unscaled harmonic vibrations. The entropy of modes under about 100 cm⁻¹ is damped by Grimme's formula. Only one conformer counts, so entropies and free energies of floppy molecules are rough. All the methods share these terms, and the spin–orbit shift.", "charges_and_bond_orders": "Intrinsic charges and spin populations come from the DFT code's own form of intrinsic atomic orbitals, and bond orders are Wiberg–Mayer indices in similar orbitals.", "spin_orbit_coupling": "Only degenerate radicals' first-order lowering is counted, from their PBE0 orbitals, or for a free atom from the DFT code's built-in PBE atom."}, "check_against_measurements": "This reaction counts as unchecked, as the check had too few cases like it. On 30 measured exchange enthalpies (nearly all the mean, per ligand, of replacing all of a centre's halides, methyls or hydrides with HF or water), ωB97M-V is off by a mean of 5 kJ/mol (11%), and passes the marks that were set beforehand.", "check_of_the_search": "Of 139 random reactions that were searched again, with 2.5 times the effort and other random starts, 0 of 263 species and 2 of 32 saddles came out over 4 kJ/mol lower. The largest fall in a barrier was 41 kJ/mol (13%). The reaction enthalpies moved by a mean of 0.1 kJ/mol (0.04%). That leaves out 1 whose repeat hadn't ended.", "products_less_reactants": {"enthalpy_at_298_K_kJ_per_mol": {"ωB97M-V": -5.6, "PBE0-D3(BJ)": 6.3, "r²SCAN-D4": -5.6, "ωB97M(2)": 0.1, "CCSD(T)": 0.0}, "agreement": "The 5 values disagree on its sign. They span 12 kJ/mol, or 213% of ωB97M-V's.", "its_parts_kJ_per_mol": {"ωB97M-V electronic energy": -4.8, "spin–orbit shift": 0.0, "PBE0-D3(BJ) zero-point energy": 4.5, "heating to 298 K": -5.3}, "PBE0-D3(BJ)_entropy_at_298_K_J_per_mol_K": 13, "ωB97M-V_Gibbs_energy_at_1_bar_kJ_per_mol": {"298 K": -9, "500 K": -13, "700 K": -18}, "D3(BJ)_dispersion's_part_of_PBE0's_value_kJ_per_mol": 7.4}, "barrier": {"path": "One step, in the reactant's spin, in which one molecule of the co-reactant binds to the centre, and passes a hydrogen to the leaving ligand's donor atom. No other mechanism was searched, and one may be faster. Any complex of the two reactants isn't calculated here. Where a Lewis acid meets a base such as NH3 or H2O, the barrier from their complex can be higher by 100 kJ/mol or more.", "search": "It's the lowest found in 24 tries with the learned potential OrbMol-v2, refined in PBE0-D3(BJ). It was followed downhill to both sides in PBE0-D3(BJ) too.", "check_against_measurements": "This kind of step is unchecked, as the check had no such case. A check on 9 measured activation energies (of β-hydride elimination from alkyls of B, Al and Ga, and of the decay of SiH4, Si2H6 and GeH4) missed its marks, as only 5 gave a saddle in PBE0. With ωB97M-V added for such saddles, 9 of the same cases give one, and ωB97M-V is off by a mean of 10 kJ/mol (6.3%), and most on Si2H6, whose saddle lies under its products. Its changes between like molecules are 83% off, and too few are clear for a verdict.", "from_the_separate_reactants_to_the_saddle_without_tunnelling": {"enthalpy_at_298_K_kJ_per_mol": {"ωB97M-V": 50.1, "PBE0-D3(BJ)": 42.2, "r²SCAN-D4": 28.0, "ωB97M(2)": 56.1, "CCSD(T)": 59.4}, "agreement": "The 5 values agree on its sign. They span 31 kJ/mol, or 63% of ωB97M-V's.", "its_parts_kJ_per_mol": {"ωB97M-V electronic energy": 59.4, "spin–orbit shift": 0.0, "PBE0-D3(BJ) zero-point energy": -3.1, "heating to 298 K": -6.3}, "PBE0-D3(BJ)_entropy_at_298_K_J_per_mol_K": -162, "ωB97M-V_Gibbs_energy_at_1_bar_kJ_per_mol": {"298 K": 98, "500 K": 131, "700 K": 164}, "D3(BJ)_dispersion's_part_of_PBE0's_value_kJ_per_mol": -13.4}, "saddle_in_PBE0-D3(BJ)": {"imaginary_wavenumber_cm⁻¹": 1117, "breaking": [{"bond": "O–H", "length_Å": 1.267, "order": 0.39}, {"bond": "Ge–C", "length_Å": 3.521, "order": 0.04}], "forming": [{"bond": "C–H", "length_Å": 1.379, "order": 0.4}, {"bond": "Ge–O", "length_Å": 1.975, "order": 0.6}], "moving_hydrogen's_intrinsic_charge_e": 0.31, "centre's_intrinsic_charge_e": 0.66, "atoms_Å": "Ge 0.000 0.000 0.000; C 2.581 -1.023 0.809; C 1.506 -1.902 0.761; C 0.964 -1.868 -0.567; C 1.793 -0.983 -1.330; C 2.759 -0.458 -0.471; H 3.156 -0.779 1.690; H 1.112 -2.486 1.580; H 0.235 -2.552 -0.975; H 1.667 -0.759 -2.379; H 3.494 0.289 -0.734; C -3.267 -1.301 -0.172; C -3.623 -0.036 0.432; C -2.763 0.208 1.469; C -1.887 -0.923 1.605; C -2.255 -1.871 0.658; H -3.912 -1.874 -0.826; H -4.384 0.637 0.060; H -2.724 1.103 2.073; H -1.166 -1.067 2.398; H -1.810 -2.847 0.526; O -1.324 -0.093 -1.462; H -2.316 -0.718 -0.982; H -1.661 0.787 -1.651"}}, "rates": {"method": "Transition-state theory for this one path, with no tunnelling or recrossing, for a free precursor molecule in 100 Pa of the co-reactant. It's capped where the step or its reverse would outrun the collisions of hard spheres 5 Å across. Where the two bind by over about 90 kJ/mol, most of the precursor can be held as their complex, and reacts more slowly than this. It's the forward rate alone, in the high-pressure limit, so a small molecule at a reactor's pressure can be far slower, and a surface far faster. The rates aren't checked against measurements, and an error of 10 kJ/mol changes one 8-fold at 300 °C. The methods share their entropies, whose error can be tenfold too, and isn't in the spread.", "200 °C": {"log10_of_the_rate_per_s": {"ωB97M-V": -4.0, "PBE0-D3(BJ)": -3.2, "r²SCAN-D4": -1.6, "ωB97M(2)": -4.7, "CCSD(T)": -5.1}, "spread_across_methods_in_powers_of_ten": 3.5, "in_ωB97M-V": {"set_by": "the saddle", "ΔH_kJ_per_mol": 50, "log10_of_the_prefactor_of_exp(−ΔH/RT)_per_s": 1.5}}, "300 °C": {"log10_of_the_rate_per_s": {"ωB97M-V": -3.0, "PBE0-D3(BJ)": -2.3, "r²SCAN-D4": -1.0, "ωB97M(2)": -3.5, "CCSD(T)": -3.8}, "spread_across_methods_in_powers_of_ten": 2.9, "in_ωB97M-V": {"set_by": "the saddle", "ΔH_kJ_per_mol": 51, "log10_of_the_prefactor_of_exp(−ΔH/RT)_per_s": 1.6}}, "400 °C": {"log10_of_the_rate_per_s": {"ωB97M-V": -2.2, "PBE0-D3(BJ)": -1.6, "r²SCAN-D4": -0.5, "ωB97M(2)": -2.7, "CCSD(T)": -2.9}, "spread_across_methods_in_powers_of_ten": 2.4, "in_ωB97M-V": {"set_by": "the saddle", "ΔH_kJ_per_mol": 51, "log10_of_the_prefactor_of_exp(−ΔH/RT)_per_s": 1.8}}}, "species": [{"species": "GeCp2", "name": "bis(cyclopentadienyl)germanium", "formula": "C10H10Ge", "spin": "singlet", "spins_tried": ["singlet", "triplet"], "starts_relaxed": {"by the learned potential": 38, "by DFT, until clearly higher": 4}, "in_PBE0-D3(BJ)": {"bonds_to_the_centre": [{"ligand": "Cp", "count": 2, "binds": "by 2 of its 5 possible donor atoms", "distances_Å": {"Ge–C": [2.344, 2.404, 2.552, 2.649, 2.733]}, "sum_of_those_bonds'_orders": 1.06, "ligand's_intrinsic_charge_e": -0.3}], "angles_degrees": {"Cp–Ge–Cp": [106]}, "centre's_charge_e": {"intrinsic": 0.59, "Bader": 0.9}, "dipole_moment_D": 0.1, "highest_filled_level_eV": -6.26, "orbital_gap_eV": 5.78, "zero_point_energy_kJ_per_mol": 436.9, "entropy_at_298_K_J_per_mol_K": 426, "strongest_harmonic_infrared_bands_[cm⁻¹,km/mol]": [[211, 74], [279, 134], [787, 250], [813, 258], [1038, 58]], "atoms_Å": "Ge 0.000 0.000 0.000; C 1.707 0.433 -1.847; C 2.603 0.317 -0.770; C 2.460 -0.960 -0.211; C 1.469 -1.654 -0.940; C 1.003 -0.790 -1.966; H 1.571 1.300 -2.476; H 3.254 1.097 -0.406; H 2.989 -1.342 0.649; H 1.148 -2.672 -0.775; H 0.279 -1.039 -2.727; C -2.282 0.165 -0.736; C -2.396 1.077 0.336; C -2.232 0.370 1.535; C -2.014 -0.984 1.224; C -2.050 -1.123 -0.185; H -2.390 0.394 -1.786; H -2.551 2.142 0.241; H -2.225 0.797 2.526; H -1.843 -1.782 1.930; H -1.966 -2.046 -0.738"}}, {"species": "H2O", "name": "water", "formula": "H2O", "smiles": "O", "spin": "singlet"}, {"species": "GeCp(OH)", "name": "(cyclopentadienyl)(hydroxo)germanium", "formula": "C5H6GeO", "spin": "singlet", "spins_tried": ["singlet", "triplet"], "starts_relaxed": {"by the learned potential": 38, "by DFT, until clearly higher": 5}, "in_PBE0-D3(BJ)": {"bonds_to_the_centre": [{"ligand": "Cp", "count": 1, "binds": "by 2 of its 5 possible donor atoms", "distances_Å": {"Ge–C": [2.229, 2.231, 2.663, 2.665, 2.899]}, "sum_of_those_bonds'_orders": 1.21, "ligand's_intrinsic_charge_e": -0.22}, {"ligand": "OH", "count": 1, "distances_Å": {"Ge–O": 1.822}, "bond_order": 0.85, "relaxed_force_constant_N_per_m": 291, "ligand's_intrinsic_charge_e": -0.46}], "angles_degrees": {"Cp–Ge–O": [95]}, "centre's_charge_e": {"intrinsic": 0.68, "Bader": 1.06}, "dipole_moment_D": 1.06, "highest_filled_level_eV": -6.94, "orbital_gap_eV": 5.81, "zero_point_energy_kJ_per_mol": 254.4, "entropy_at_298_K_J_per_mol_K": 354, "strongest_harmonic_infrared_bands_[cm⁻¹,km/mol]": [[341, 88], [613, 174], [797, 96], [835, 110], [3893, 79]], "atoms_Å": "Ge 0.000 0.000 0.000; C 0.780 1.764 -2.164; C -0.542 1.936 -1.746; C -0.550 2.133 -0.342; C 0.812 2.076 0.100; C 1.614 1.845 -1.045; H 1.098 1.539 -3.171; H -1.421 1.894 -2.373; H -1.401 2.382 0.274; H 1.155 2.273 1.104; H 2.688 1.723 -1.038; O -0.564 -0.023 1.733; H -0.707 -0.910 2.069"}}, {"species": "CpH", "name": "cyclopentadiene", "formula": "C5H6", "smiles": "C1=CCC=C1", "spin": "singlet"}], "run_times": ["search over shapes, conformers and spins, with the learned potential OrbMol-v2, 4 runs (3 to 21 atoms): 13 to 131 s each on 4 vCPUs (AMD EPYC, Intel Xeon).", "PBE0-D3(BJ) relaxations and vibrations, in the DFT code, 2 runs (13 to 21 atoms): 267 to 520 s each on 8 vCPUs (AMD EPYC).", "single points in four functionals, with PBE0's charges and bond orders, in the DFT code, 2 runs (13 to 21 atoms): 66 to 194 s each on 8 vCPUs (AMD EPYC).", "PBE0-D3(BJ) relaxations and vibrations, in the DFT code, 2 runs (3 to 11 atoms): 7 to 23 s each on 4 vCPUs (AMD EPYC).", "single points in four functionals, with PBE0's charges and bond orders, in the DFT code, 2 runs (3 to 11 atoms): 13 to 40 s each on 4 vCPUs (AMD EPYC).", "CCSD(T) in a triple-zeta basis, and MP2 in a quadruple-zeta one, in the DFT code, 2 runs (21 to 24 atoms): 23 to 38 s each on one H200.", "CCSD(T) in a triple-zeta basis, and MP2 in a quadruple-zeta one, in the DFT code (3 atoms): 3 s on 4 vCPUs (AMD EPYC).", "CCSD(T) in a triple-zeta basis, and MP2 in a quadruple-zeta one, in the DFT code (13 atoms): 103 s on 16 vCPUs (AMD EPYC).", "CCSD(T) in a triple-zeta basis, and MP2 in a quadruple-zeta one, in the DFT code (11 atoms): 24 s on 8 vCPUs (AMD EPYC).", "search for the saddle point, with the learned potential OrbMol-v2 (24 atoms): 449 s on 4 vCPUs (AMD EPYC).", "PBE0-D3(BJ) saddle search and vibrations, in the DFT code (24 atoms): 382 s on 16 vCPUs (Intel Xeon).", "single points in four functionals, with PBE0's charges and bond orders, in the DFT code (24 atoms): 131 s on 16 vCPUs (AMD EPYC)."]}